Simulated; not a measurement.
{"formula": "CaAg2SiSe4", "space_group": "I222", "property": "electronic permittivity and Born charges", "method": {"name": "HSE06 perturbation theory, with the ions held, on the structure from r²SCAN+rVV10", "program": "dft", "known_error": "In our tests of HSE06 on 19 crystals without moments, the electronic permittivity was typically 2% from the measured one, and at worst 35% too low."}, "notes": ["The indices and the reflectance, at normal incidence, hold well below the gap and above the vibrations, and the polarisability is by Clausius and Mossotti's relation. A single permittivity is a mean over directions, and the single index and the reflectance follow from the mean electronic permittivity. The principal indices are listed lowest first, and the birefringence is their spread.", "Tensors have x along a and y in the plane of a and b, and a Born tensor is that of the atom at its site's listed position, with a row for each direction of the field.", "The structure's stability wasn't tested in HSE06.", "The remaining notes are on the crystal's structure and ground state.", "r²SCAN+rVV10 puts Cu's and Ag's filled d levels too high, so such a compound's gap is typically 0.6 to 1.1 eV too narrow, and can close."], "caution": "Some of these results are doubtful; see the notes after them.", "structure": {"cell": {"a": 7.099, "b": 7.331, "c": 7.322}, "sites": [["Ag", "4g", 0, 0.2983, 0], ["Ca", "2b", 0.5, 0, 0], ["Si", "2c", 0, 0, 0.5], ["Se", "8k", 0.1851, 0.1773, 0.318]], "relaxed_in": "r²SCAN+rVV10", "starting_structure": "a calculated one, made by putting other elements into a structure from the Materials Project or the Crystallography Open Database and relaxing it with the learned potential PET-OMat"}, "values": {"electronic_permittivity": 6.64, "refractive_index": 2.58, "principal_refractive_indices": [2.405, 2.625, 2.693], "birefringence": 0.288, "reflectance_below_the_gap": 0.194, "electronic_polarisability_Å3_per_formula_unit": 29.7, "electronic_permittivity_tensor": [[7.25, 0, 0], [0, 5.78, 0], [0, 0, 6.89]], "born_charges_e": [{"site": "Ag", "mean": 1.2, "tensor": [[1.5, 0, 0.06], [0, 0.58, 0], [0.22, 0, 1.54]]}, {"site": "Ca", "mean": 2.7, "tensor": [[2.37, 0, 0], [0, 3.13, 0], [0, 0, 2.61]]}, {"site": "Si", "mean": 2.59, "tensor": [[2.74, 0, 0], [0, 2.75, 0], [0, 0, 2.29]]}, {"site": "Se", "mean": -1.92, "tensor": [[-2.02, -0.13, 0.54], [0.02, -1.76, 0.23], [0.33, 0.28, -1.99]]}]}, "ground_state": {"method": "r²SCAN+rVV10", "program": "dft", "energy_above_hull_meV_per_atom": 42, "magnetic_order": "none"}, "notes_on_the_results": {"notes": ["Those differ slightly, which adds to the error of any difference between the runs, and can by itself fail a check.", "The field's k-mesh was a little too coarse. So HSE06's response is corrected by two thirds of the change that r²SCAN shows from that mesh to a converged one, since HSE06's electronic permittivity changed by about that share in our tests. Uncorrected, the mean electronic permittivity is 6.46.", "Where the gap without exact exchange is narrow or closed, as it is here, HSE06's electronic permittivity can be far off."]}, "run_times": {"this_property": ["HSE06 single point (8 atoms, 45 k-points): 15 s on 16 vCPUs (AMD EPYC).", "HSE06 DFPT permittivity and Born charges with their ground state (8 atoms, 45 k-points): 14 min on 16 vCPUs (Intel Xeon).", "r²SCAN DFPT permittivity and Born charges with their ground state (8 atoms, 45 k-points): 4.2 min on 4 vCPUs (Intel Xeon).", "r²SCAN DFPT permittivity and Born charges with their ground state (8 atoms, 108 k-points, 500-point k-mesh for the density and further k-points of its own for the field's response): 6.2 min on 4 vCPUs (Intel Xeon Platinum 8259CL).", "Together these used 4.5 vCPU-hours."]}}